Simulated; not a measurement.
{"formula": "Re2O3(PO4)2", "space_group": "Pnma", "property": "effective masses", "method": {"name": "r²SCAN without spin–orbit coupling or phonons, as the bare bands' conductivity masses, averaged over each edge's carriers at 300 K", "program": "The DFT code and BoltzTraP2 26.3.1"}, "notes": ["A carrier's mass is the harmonic mean over directions.", "The distance to the next band is the least at one k-point, among the states within 0.1 eV of the edge.", "A density-of-states mass is that of one band with both spins which would hold as many carriers.", "Spin–orbit coupling on its heavy atoms can change the masses markedly.", "The moments are held in their order, which a real crystal may have lost at 300 K. Another order, even of nearly the same energy, can halve or double a heavy mass.", "Coordinates of k are in the reciprocal axes of the conventional cell.", "The remaining notes are on the crystal's structure and ground state.", "r²SCAN can choose the wrong magnetic order, or give one to a crystal that really has none."], "caution": "Some of these results are doubtful; see the notes after them.", "values": {"electron_mass_mₑ": 3.5, "electron_masses_by_direction_mₑ": {"along a": 2.4, "along b": 3.0, "along c": 10}, "electron_density_of_states_mass_mₑ": 5.7, "effective_density_of_conduction_states_at_300_K_per_cm3": 3.4e+20, "conduction_bottom_at": "near k = (0, 0.29, 0)", "distance_to_the_next_conduction_band_of_its_spin_eV": 0.0, "distance_to_the_conduction_bottom_of_the_other_spin_eV": 0.0, "hole_mass_mₑ": 1.8, "hole_masses_by_direction_mₑ": {"along b": 1.1, "along a": 1.6, "along c": 7.8}, "hole_density_of_states_mass_mₑ": 1.4, "effective_density_of_valence_states_at_300_K_per_cm3": 4.2e+19, "valence_top_at": "Γ", "distance_to_the_next_valence_band_of_its_spin_eV": 0.0, "distance_to_the_valence_top_of_the_other_spin_eV": 0.09}, "structure": {"cell": {"a": 15.472, "b": 6.327, "c": 7.891}, "sites": [["Re", "4c", 0.0317, 0.25, 0.2428], ["Re", "4c", 0.2142, 0.25, 0.9529], ["P", "4c", 0.2389, 0.25, 0.3796], ["P", "4c", 0.4325, 0.25, 0.8626], ["O", "4c", 0.1117, 0.25, 0.0703], ["O", "4c", 0.1401, 0.25, 0.3926], ["O", "4c", 0.1683, 0.25, 0.7612], ["O", "4c", 0.2677, 0.25, 0.1946], ["O", "4c", 0.334, 0.25, 0.871], ["O", "4c", 0.4452, 0.25, 0.384], ["O", "4c", 0.468, 0.25, 0.0423], ["O", "8d", 0.0359, 0.5597, 0.2618], ["O", "8d", 0.2233, 0.5588, 0.9746]], "relaxed_in": "r²SCAN", "starting_structure": "a calculated one from the Materials Project"}, "ground_state": {"method": "r²SCAN", "program": "dft", "energy_above_hull_meV_per_atom": 0, "magnetic_order": "ferrimagnetic", "kind_of_order_is_decided_in_this_method": false}, "notes_on_the_results": {"notes": ["The gap of these bands, 0.79 eV, is well under HSE06's, 1.96, so their edges may be other states than the real ones, or have other shapes.", "The remaining notes are on the crystal's structure and ground state.", "The magnetic order is undecided, since the lowest states are too close to rank with confidence.", "Where a spin is spread over several atoms, as here, the gap in r²SCAN was typically about half of HSE06's in our tests."], "on_the_method": {"known_error": "We have no test on magnets or on bands as narrow as its electrons', whose masses depend strongly on the functional, and whose real carriers often hop as small polarons."}}, "run_times": {"this_property": ["r²SCAN single point with band energies, 9 runs (60 atoms, 48 k-points, spin-polarised): from 40 s (bands at 2 k-points) to 4.7 min (bands at 146 k-points) on 16 vCPUs (AMD EPYC), summing to 23 min.", "BoltzTraP2, band interpolation and Boltzmann transport (60 atoms, 40 bands, 404 irreducible k-points): 13 s on 4 vCPUs (AMD EPYC).", "Together these used 6.2 vCPU-hours."]}}